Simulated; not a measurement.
{"formula": "Mg2Sn2As3P", "space_group": "C2", "property": "point defect", "of": {"defect": "interstitial H"}, "method": {"name": "HSE06 supercell at one k-point, with the atoms held where r²SCAN+rVV10 left them after a search in PBEsol, and corrected for its size", "program": "VASP 6.6.1, with our DFT code for the band gap and the permittivities, and pydefect 0.10.1 for the correction", "known_error": "Hydrogen's levels were 0.09 eV from measured ones on average in eight semiconductors."}, "notes": ["Charges from +1 to −1 were calculated, in a supercell of 48 atoms whose images lie 11.2 Å apart. There, at one mean-value k-point, away from Γ, VASP relaxed eleven defect structures with PBEsol, and then, with r²SCAN+rVV10, the best at each charge that the defect held. A relaxation stops, often at its first step in the second functional, once it is predicted to gain under 4 meV more in the first or 8 meV in the second, and that gain is counted. One that runs out of steps may have up to 50 meV left. The size correction (after Kumagai and Oba) uses a static permittivity of 11.3 to 12.2 by axis.", "Only its likeliest places were calculated, so a lower one may have been missed. Only the nearest neighbours are listed, so longer bonds may be left out.", "The remaining notes are on the crystal's structure and ground state.", "The gap in r²SCAN+rVV10 is typically 20 to 30% too narrow, by our tests."], "values": {"host_band_gap_eV": 1.49, "stable_charges": [1, -1], "transition_levels": [{"charges": "+1/-1", "above_valence_band_eV": 1.24, "below_conduction_band_eV": 0.24}]}, "structure": {"cell": {"a": 13.186, "b": 6.044, "c": 6.004, "beta": 116.86}, "sites": [["Mg", "4c", 0.121, 0, 0.8629], ["Sn", "4c", 0.1242, 0.5105, 0.3777], ["As", "2a", 0, 0.2578, 0], ["As", "4c", 0.2502, 0.2579, 0.7533], ["P", "2b", 0, 0.7493, 0.5]], "relaxed_in": "r²SCAN+rVV10", "starting_structure": "a calculated one from the Open Quantum Materials Database"}, "ground_state": {"method": "r²SCAN+rVV10", "program": "our DFT code", "energy_above_hull_meV_per_atom": 2, "magnetic_order": "none"}, "notes_on_the_results": {"notes": ["VASP then ran HSE06 on three of the defect's structures and on the perfect cell, with the atoms held. Those are the states that were stable in r²SCAN or might become so, and the hybrid hasn't tested any other charge. The valence-band top is the perfect cell's highest level, moved by r²SCAN's step from its k-point to the true top, and the gap of 1.5 eV is HSE06's by our DFT code. These values leave out spin–orbit coupling, which narrows the ground state's gap by 0.05 eV.", "As the Fermi level rises through the gap, the defect's charge goes from +1 to −1. (+1/−1) lies 1.24 eV above the valence-band top and 0.24 eV below the conduction-band bottom. It takes more than one electron at once (negative U), and there the charge 0 lies 0.23 eV higher by a hydrogen-like estimate.", "Counting from the valence-band top, the study from r²SCAN+rVV10's energies, in the same gap, has (+1/−1) at 1.14 eV.", "At a charge of +1, it has 1 P at 1.41 Å. At a charge of −1, it has 2 Mg at 1.99 Å."]}, "run_times": {"this_property": ["Our DFT code, r²SCAN single point, 2 runs (8 atoms): 10 s (50 k-points) and 17 s (200 k-points) on 4 vCPUs (AMD EPYC).", "Our DFT code, r²SCAN single point with band energies, 3 runs (8 atoms): from 8 s (50 k-points, bands at 5 k-points) to 20 s (50 k-points, bands at 106 k-points) on 4 vCPUs (AMD EPYC), summing to 47 s.", "Our DFT code, HSE06 single point with band energies (8 atoms, 75 k-points, bands at 3 k-points): 2.0 min on 16 vCPUs (AMD EPYC).", "Our DFT code, r²SCAN DFPT Γ-point phonons, permittivity and Born charges with their ground state (8 atoms, 120 k-points, 8×8×8 k-mesh for the density and further k-points of its own for the field's response): 2.8 min on 16 vCPUs (AMD EPYC).", "pydefect, finite-size charge corrections, 18 runs: 2 to 4 s each on 4 vCPUs (AMD EPYC), summing to 56 s.", "Its runs, timed or not, include those on the perfect crystal, and the semilocal search for the defect's structures."]}}